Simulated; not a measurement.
{"formula": "KTlPu2Cl8", "space_group": "P2/m", "property": "refractive index and optical absorption", "method": {"name": "r²SCAN+rVV10 by independent particles, moved to HSE06's gap, without excitons, local fields, phonons or spin–orbit coupling", "program": "dft", "known_error": "We have no test on magnets, and in our tests on 54 other crystals with direct gaps over 1.2 eV, it missed the refractive index measured below the gap by 3% on average."}, "notes": ["Spin–orbit coupling, which is left out, splits a partly filled f shell, and may change the gap and this spectrum markedly.", "The onsets share the error of HSE06's gap. We have no test on such magnets, and in our tests on four magnetic dioxides of actinides HSE06 missed the measured gap by 0.3 eV on average.", "Coordinates of k are in the reciprocal axes of the conventional cell.", "The remaining notes are on the crystal's structure and ground state.", "A partly filled 5f shell has several states in r²SCAN, and a calculation can end in one that is up to 0.1 eV per atom above the lowest, with another gap and another ranking of the magnetic orders.", "r²SCAN puts the filled 5f levels of plutonium too high and the empty ones too low, so the real gap may be much wider than r²SCAN's, as it was by 1.5 to 2 eV in our tests of three dioxides.", "r²SCAN+rVV10 can choose the wrong magnetic order, or give one to a crystal that really has none."], "caution": "Some of these results are doubtful; see the notes after them.", "values": {"refractive_index_at_long_wavelengths": 1.81, "electronic_permittivity": 3.29, "refractive_index_at_589_nm": 1.85, "refractive_index_at_589_nm_by_polarisation": {"at 36° from c": 1.84, "along b": 1.85, "at 37° from a": 1.85}, "birefringence_at_long_wavelengths": 0.015, "birefringence_at_589_nm": 0.018, "abbe_number": 35, "onset_of_direct_absorption_at_1_per_μm_eV": 3.18, "onset_above_band_gap_eV": 0.17, "onset_of_direct_absorption_at_10_per_μm_eV": 5.5, "direct_absorption_at_589_nm_per_μm": 0, "efficiency_of_an_ideal_solar_cell_0.5_μm_thick_by_direct_absorption_percent": 1.7}, "structure": {"cell": {"a": 4.743, "b": 9.552, "c": 7.392, "beta": 90.94}, "sites": [["K", "1a", 0, 0, 0], ["Tl", "1b", 0, 0.5, 0], ["Pu", "2l", 0.5, 0.2489, 0.5], ["Cl", "2m", 0.4931, 0, 0.7193], ["Cl", "2n", 0.4923, 0.5, 0.715], ["Cl", "4o", 0.0021, 0.2477, 0.2814]], "relaxed_in": "r²SCAN+rVV10", "starting_structure": "a calculated one from the Alexandria database"}, "ground_state": {"method": "r²SCAN+rVV10", "program": "dft", "energy_above_hull_meV_per_atom": 50, "magnetic_order": "ferromagnetic", "kind_of_order_is_decided_in_this_method": false}, "notes_on_the_results": {"notes": ["Every transition is moved up by 2.16 eV, which makes the least direct gap 3.05 eV, as in HSE06. The band gap in HSE06 is 3.00 eV, and without phonons nothing is absorbed between the two.", "The transition across r²SCAN+rVV10's least direct gap, at the zone-boundary point k = (0, 0, 0.5), is forbidden or nearly so: its Kane energy 2|p|²/m is under 0.01 eV. No transition at that point up to 3.0 eV higher has a mean Kane energy of 1 eV.", "Some polarisation reaches 1 per μm at 3.15 eV, and each has done so by 4.93 eV. But they don't all reach it at once until 5.12 eV.", "Up to 10 eV, the mean ε₂, smoothed by 0.1 eV, has peaks of 1.3 at 6.4 eV, 3.4 at 8.2 eV and 4.0 at 9.4 eV.", "Sunlight (AM1.5G) offers 1.9 mA/cm² above the band gap of 3.00 eV, of which a film 500 nm thick on a mirror, with no reflection at its front, absorbs 0.7 by direct transitions. With only the radiative loss of a perfect absorber with that gap, a film's efficiency would be 1.7%. That is as uncertain as the absorption near the edge.", "The shift exceeds the gap that it corrects, so the strength of the absorption near the edge is uncertain. Where that absorption is strong, the index is uncertain too, even at long wavelengths. In a magnet one shift for all transitions is crude, and those within an ion's own shell, which colour many such crystals, are missing. With Tl and Pu, spin–orbit coupling could lower the edge by anything from almost nothing to about 1.2 eV, and no value from this spectrum is corrected for that. If p, d or f levels of Tl and Pu form a band edge, spin–orbit coupling mixes them, which can brighten a weak or forbidden transition, though not one that parity forbids, and can shrink the spread between polarisations. r²SCAN+rVV10 misplaces the f levels of Pu, so the transitions from or to them are unreliable.", "The remaining notes are on the crystal's structure and ground state.", "The crystal's relaxation moved far from the starting structure.", "The ground state's moments on plutonium are the spins alone, without the orbital moments that spin–orbit coupling brings. The real moments on plutonium, and their order, may be quite different, or they may vanish."]}, "run_times": {"this_property": ["HSE06 single point with band energies, 2 runs (12 atoms, 24 k-points, bands at 5 k-points, spin-polarised): 4.6 to 7.2 min each on 16 vCPUs (Intel Xeon).", "PBEsol+U single point, 2 runs (12 atoms, 12 k-points, spin-polarised): 14 to 21 s each on 4 vCPUs (Intel Xeon).", "PBEsol+U search for the lowest filling of the orbitals (12 atoms, 12 k-points, spin-polarised, light settings): 56 s on 4 vCPUs (Intel Xeon).", "r²SCAN+rVV10 single point with independent-particle optics, 2 runs (12 atoms, 108 k-points, spin-polarised): 4.7 min (1 k-point for the optics, 43 empty bands) and 12 min (84 empty bands, k·p interpolation between the k-points) on 16 vCPUs (Intel Xeon).", "Together these used 7.7 vCPU-hours."]}}